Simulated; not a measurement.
{"formula": "InBF4", "space_group": "Pmn2_1", "property": "Raman spectrum", "method": {"name": "harmonic modes at Γ, from force constants, Born charges and Raman tensors by perturbation theory in r²SCAN, with Placzek's formula for a powder's areas at 532 nm and 300 K, off resonance", "program": "The DFT code, with our own scripts for the modes, their symmetries and their areas", "known_error": "In our tests on 40 insulators, half of 110 measured Raman lines were met within 1.4%, and nine in ten within 7%; the line of largest area was the one that is measured strongest in 8 of 10 crystals (whose spectra we took from memory), and no efficiency was set against a measured one."}, "notes": ["Strongest means of largest area. Widths aren't calculated, and a narrow line may stand taller.", "A mode whose frequency is imaginary or zero has no Raman strength.", "Only a few kinds of bond are examined in naming a mode's motion, so it may also stretch others.", "A negative frequency is an imaginary one.", "Stability away from Γ wasn't calculated.", "The remaining notes are on the crystal's structure and ground state.", "The gap of a halide in r²SCAN is typically 25 to 35% too narrow, by our tests."], "caution": "Some of these results are doubtful; see the notes after them.", "values": {"lines_allowed_by_symmetry": 33, "strongest_line_cm-1": 764, "strongest_line_percent_of_area": 35, "strongest_line_efficiency_1e-9_per_cm_per_sr": 17, "total_efficiency_1e-9_per_cm_per_sr": 49, "lines": [{"frequency_cm-1": -25, "symmetry": "A2", "area_percent_of_strongest": null, "kinetic_energy_and_motion": "F 99%; turns BF₄ groups"}, {"frequency_cm-1": 20, "symmetry": "B1", "area_percent_of_strongest": null, "kinetic_energy_and_motion": "F 94%; turns BF₄ groups"}, {"frequency_cm-1": 29, "symmetry": "A2", "area_percent_of_strongest": null, "kinetic_energy_and_motion": "In 69%, F 30%"}, {"frequency_cm-1": 31, "symmetry": "A1", "area_percent_of_strongest": null, "kinetic_energy_and_motion": "In 64%, F 31%"}, {"frequency_cm-1": 36, "symmetry": "B2", "area_percent_of_strongest": null, "kinetic_energy_and_motion": "In 57%, F 38%"}, {"frequency_cm-1": 46, "symmetry": "B1", "area_percent_of_strongest": null, "kinetic_energy_and_motion": "F 100%; turns BF₄ groups"}, {"frequency_cm-1": 50, "symmetry": "A1", "area_percent_of_strongest": null, "kinetic_energy_and_motion": "F 78%, In 18%"}, {"frequency_cm-1": 51, "symmetry": "B2", "area_percent_of_strongest": 6, "kinetic_energy_and_motion": "F 63%, In 31%"}, {"frequency_cm-1": 63, "symmetry": "B1", "area_percent_of_strongest": 3, "kinetic_energy_and_motion": "F 57%, In 38%"}, {"frequency_cm-1": 64, "symmetry": "A1", "area_percent_of_strongest": 3, "kinetic_energy_and_motion": "F 74%, In 21%"}, {"frequency_cm-1": 65, "symmetry": "A2", "area_percent_of_strongest": 11, "kinetic_energy_and_motion": "F 90%; shifts BF₄ groups"}, {"frequency_cm-1": 66, "symmetry": "B2", "area_percent_of_strongest": 1, "kinetic_energy_and_motion": "F 81%, In 16%; turns BF₄ groups"}, {"frequency_cm-1": 89, "symmetry": "A2", "area_percent_of_strongest": 6, "kinetic_energy_and_motion": "F 69%, In 30%; turns BF₄ groups"}, {"frequency_cm-1": 98, "symmetry": "B2", "area_percent_of_strongest": 12, "kinetic_energy_and_motion": "F 57%, In 39%"}, {"frequency_cm-1": 101, "symmetry": "A1", "area_percent_of_strongest": 17, "kinetic_energy_and_motion": "F 56%, In 40%"}, {"frequency_cm-1": 330, "symmetry": "B1", "area_percent_of_strongest": 3, "kinetic_energy_and_motion": "F 100%; bends BF₄ groups"}, {"frequency_cm-1": 332, "symmetry": "A2", "area_percent_of_strongest": 5, "kinetic_energy_and_motion": "F 100%; bends BF₄ groups"}, {"frequency_cm-1": 361, "symmetry": "A1", "area_percent_of_strongest": 2, "kinetic_energy_and_motion": "F 100%; bends BF₄ groups"}, {"frequency_cm-1": 366, "symmetry": "B2", "area_percent_of_strongest": 2, "kinetic_energy_and_motion": "F 100%; bends BF₄ groups"}, {"frequency_cm-1": 503, "symmetry": "A2", "area_percent_of_strongest": "<1", "kinetic_energy_and_motion": "F 92%; bends BF₄ groups"}, {"frequency_cm-1": 505, "symmetry": "B1", "area_percent_of_strongest": 2, "kinetic_energy_and_motion": "F 91%; bends BF₄ groups"}, {"frequency_cm-1": 508, "symmetry": "B2", "area_percent_of_strongest": 2, "kinetic_energy_and_motion": "F 92%; bends BF₄ groups"}, {"frequency_cm-1": 508, "symmetry": "A1", "area_percent_of_strongest": "<1", "kinetic_energy_and_motion": "F 92%; bends BF₄ groups"}, {"frequency_cm-1": 528, "symmetry": "A1", "area_percent_of_strongest": 3, "kinetic_energy_and_motion": "F 93%; bends BF₄ groups"}, {"frequency_cm-1": 533, "symmetry": "B2", "area_percent_of_strongest": "<1", "kinetic_energy_and_motion": "F 92%; bends BF₄ groups"}, {"frequency_cm-1": 764, "symmetry": "A1", "area_percent_of_strongest": 100, "kinetic_energy_and_motion": "F 100%; stretches B–F symmetrically"}, {"frequency_cm-1": 764, "symmetry": "B2", "area_percent_of_strongest": 27, "kinetic_energy_and_motion": "F 100%; stretches B–F symmetrically"}, {"frequency_cm-1": 994, "symmetry": "A1", "area_percent_of_strongest": 10, "kinetic_energy_and_motion": "B 82%, F 18%; stretches B–F antisymmetrically"}, {"frequency_cm-1": 1002, "symmetry": "B2", "area_percent_of_strongest": 22, "kinetic_energy_and_motion": "B 81%, F 19%; stretches B–F antisymmetrically"}, {"frequency_cm-1": 1035, "symmetry": "A1", "area_percent_of_strongest": 23, "kinetic_energy_and_motion": "B 80%, F 20%; stretches B–F antisymmetrically"}, {"frequency_cm-1": 1042, "symmetry": "B1", "area_percent_of_strongest": 7, "kinetic_energy_and_motion": "B 80%, F 20%; stretches B–F antisymmetrically"}, {"frequency_cm-1": 1051, "symmetry": "B2", "area_percent_of_strongest": 9, "kinetic_energy_and_motion": "B 80%, F 20%; stretches B–F antisymmetrically"}, {"frequency_cm-1": 1061, "symmetry": "A2", "area_percent_of_strongest": 7, "kinetic_energy_and_motion": "B 81%, F 19%; stretches B–F antisymmetrically"}], "optical_modes_by_where_symmetry_allows_them": {"Raman": "7A2", "Raman and infrared": "10A1 + 6B1 + 10B2"}, "mean_electronic_permittivity": 2.36}, "structure": {"cell": {"a": 7.422, "b": 4.93, "c": 5.549}, "sites": [["In", "2a", 0, 0.2851, 0], ["B", "2a", 0, 0.7568, 0.5025], ["F", "2a", 0, 0.4744, 0.5361], ["F", "2a", 0, 0.8783, 0.7328], ["F", "4b", 0.1533, 0.8361, 0.3737]], "relaxed_in": "r²SCAN", "starting_structure": "a calculated one from the Alexandria database"}, "ground_state": {"method": "r²SCAN", "program": "dft", "energy_above_hull_meV_per_atom": 16, "magnetic_order": "none"}, "notes_on_the_results": {"notes": ["Its lines under 50 cm⁻¹ aren't counted among the strongest, in the shares or in the efficiencies. They lie close to the laser's own line, and their areas go nearly as the inverse square of an unsure frequency. As calculated, and in percent of the strongest line above 50 cm⁻¹, those areas are 126 at 20, under 1 at 29, 18 at 31, 7 at 36, under 1 at 46 and 14 at 50 cm⁻¹.", "A spectrum might not resolve the strongest and the line at 763.8 cm⁻¹. As one line, they would have an efficiency of 21.8 × 10⁻⁹ per cm and steradian, but only vibrations that symmetry makes equal count as one line here.", "In the vibration at 764 cm⁻¹, with the largest move of an atom taken as 0.1 Å, the first-order changes of length include +0.09 to +0.11 Å for B–F (1.40 to 1.41 Å long).", "For the three strongest lines above 50 cm⁻¹, the sites with at least 15% of the kinetic energy are: F3 (48%), F2 (27%) and F1 (24%) in the A1 line at 764 cm⁻¹; F3 (48%), F2 (27%) and F1 (25%) in the B2 line at 764 cm⁻¹; B (80%) in the A1 line at 1035 cm⁻¹. An element's sites are numbered in the structure's order.", "The lowest frequency is too near zero to tell whether the crystal would distort, since for such a vibration a real one under 29 cm⁻¹ can't be told from an imaginary one.", "The polar mode at 20 cm⁻¹ is so soft that a small error in the forces would move it far.", "Polar modes are given at their transverse frequencies, with only the Raman area that is scattered within about 15 cm⁻¹ of those. Their longitudinal and oblique waves scatter at other frequencies, up to 1123 cm⁻¹, and are left out of the lines, the total and the shares.", "The remaining notes are on the crystal's structure and ground state.", "The crystal's relaxation moved far from the starting structure.", "The crystal lies 16 meV per atom above another structure of this formula, a measured one (COD 1511123) in space group Pnma."]}, "run_times": {"this_property": ["r²SCAN DFPT Γ-point phonons, permittivity and Born charges with their ground state (12 atoms, 54 k-points, further k-points of its own for the field's response): 35 s on 16 vCPUs (Intel Xeon).", "r²SCAN DFPT Raman tensors and χ⁽²⁾ with their ground state (12 atoms, 36 k-points, 100-point k-mesh for the density and further k-points of its own for the field's response): 50 s on 16 vCPUs (Intel Xeon).", "Together these used 23 vCPU-minutes."]}}